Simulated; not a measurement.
{"formula": "CaPd4Cu2", "space_group": "I4/mmm", "property": "Bader charges", "method": {"name": "r²SCAN, with Bader's analysis of the density", "program": "our DFT code", "known_error": "In our tests on over 100 crystals, our DFT code's and VASP's mean charges of an element differed by 0.01 e in the median, and by about 0.3 e at most, in perchlorates, where our DFT code's match a calculation with all the electrons."}, "notes": ["A Bader charge is not an oxidation state: in a salt it's usually smaller, and in an alloy it also counts how the atoms share the space.", "Our own script averages the atoms' charges, and gives any maximum of the density on a bond between two like atoms of a non-metal or metalloid to those atoms.", "Electrons between the atoms, as in an electride, count as an atom's unless the density has a maximum there."], "values": {"mean_charges_e": {"Ca": 1.38, "Pd": -0.42, "Cu": 0.14}, "mean_basin_volumes_Å3": {"Ca": 12.2, "Pd": 18.4, "Cu": 12.5}}, "structure": {"cell": {"a": 6.593, "c": 5.094}, "sites": [["Ca", "2a", 0, 0, 0], ["Pd", "8h", 0.2977, 0.2977, 0], ["Cu", "4d", 0, 0.5, 0.25]], "relaxed_in": "r²SCAN", "starting_structure": "a calculated one from the Alexandria database"}, "ground_state": {"method": "r²SCAN", "program": "our DFT code", "energy_above_hull_meV_per_atom": 77, "magnetic_order": "none"}, "run_times": {"this_property": ["Our DFT code, r²SCAN single point with Bader charges (7 atoms, 768 k-points): 15 s on 4 vCPUs (AMD EPYC)."]}}